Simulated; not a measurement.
{"material": "amorphous SiO₂/largely crystalline HfO₂ with an oxide layer of 75% Sc and 25% Ag", "family": "dipole layers between amorphous silica and largely crystalline hafnia", "design": {"dopant": "Sc", "codopant": "Ag", "share": 25}, "added_cations_1e14_per_cm2": {"Ag": 1.81, "Sc": 5.44}, "method": "Learned potentials made this structure. NEP89 quenched the two films, and PET-MAD relaxed them, and then, with every mass set to 25 u, melted the middle of the stack at 5000 K, held it at 3200 K for 4.5 ps, cooled it to 1400 K in 9 ps and then to 100 K, and relaxed it. r²SCAN at 500 eV (PAW, Γ point, dipole correction) then relaxed it for up to 12 steps, towards 0.12 eV/Å. Atoms tagged 0 stayed where the potentials put them, and those tagged 2 moved as one body. The undoped stacks' and crystalline oxides' values were calculated beforehand in the DFT code, with the same PAW files. A threshold shift is the vacuum step of a blank, which is the same stack with a layer of HfO₂, less this stack's.", "check_against_measurements": "This method missed its check: for six elements, differences between mean shifts were 0.32 V off, where 0.25 was allowed and predicting no change gives 0.44. That supports a large change's direction, and not its size. The other quantities are unchecked. No measured shift was compared for Ag. Measured with Sc alone, in other stacks: −0.05 V for a whole film of its oxide, with fixed charge taken out (Adachi et al., ECS Transactions 11(4), 157, 2007).", "limits": "There is no silicon channel, gate metal or fixed charge, and the layer was put at the interface by hand. The potentials have no explicit long-range electrostatics. PET-MAD's energies favour large dipoles more than r²SCAN's do, so it probably exaggerates differences between layers. The slab's free faces can set its gap. The melt's height is fixed by an assumed volume for each oxide, which the added thickness mostly repeats.", "note": "This is one small glass. Its step scatters from glass to glass by 0.6 to 1.2 V, depending on the layer, so only the mean of many is a prediction. A state's shares are as the DFT code divides it among the atoms, and another division would give other shares.", "zero_of_the_shifts": "The blank only adds HfO₂ to HfO₂, which should shift nothing, yet its vacuum step lies 0.26 ± 0.05 V from that of the stack with no layer, for an unknown cause. So the zero of these shifts is unsure by about that much, and those from the blank were mostly more negative than the measured ones.", "threshold_shift_of_all_cells_V": {"mean": -0.388, "standard_error": 0.074, "cells": 125, "mean_from_the_stack_with_no_layer": -0.122}, "r2SCAN": {"vacuum_step_hafnia_less_silica_eV": -1.032, "slab_gap_eV": 3.571, "highest_filled_state_shares": {"Si": 0.0, "O": 0.41, "Hf": 0.03, "Ag": 0.55, "Sc": 0.01}, "lowest_empty_state_shares": {"Si": 0.01, "O": 0.42, "Hf": 0.07, "Ag": 0.28, "Sc": 0.22}, "threshold_shift_V": 0.181, "largest_force_left_eV_per_angstrom": 0.119, "dopants": {"Ag": {"effective_coordination_number": 2.36, "oxygen_bond_angstrom": 2.185, "share_of_its_oxygens_on_Si": 0.0, "share_of_its_oxygens_on_Hf": 0.75}, "Sc": {"effective_coordination_number": 4.48, "oxygen_bond_angstrom": 2.049, "share_of_its_oxygens_on_Si": 0.33, "share_of_its_oxygens_on_Hf": 0.57}}, "Si_O_Si_bridges": 43, "oxygens_on_one_Si": 10, "O_O_bonds": 0}, "structure_from_the_learned_potentials": {"cell_angstrom": [10.5, 10.5, 29.0], "elements": "Si O Si O O O O O O Si O O O O Si Si O Si O Si O O O O Si O Si Si O O Si O O Si Si Si O O O Si O Si O O O Si Si Si Si O O O O O O O O O O O Si Si O O Si O O Si O O O O O O O Hf Hf O O Hf O O O Hf O O Hf O Hf O O Hf O Hf O O Hf Hf O O Hf O O Hf O O O O Hf Hf Hf O O O O O Hf O Hf O O O O O O O O Hf Hf O O O Hf Hf Hf O O O O O O Hf Hf O O O O Ag Ag Sc O Sc Sc Sc O O O Sc O O Sc O", "tags": "000101000011010100011110011110011111011001010010000110010001110111100011112121111121212121212111112212112121222211122122222112111221221212221222111111111111111111", "positions_angstrom": [[9.522, 5.212, 6.569], [1.116, 10.161, 7.779], [8.882, 2.516, 6.562], [0.117, 8.591, 12.614], [2.77, 6.05, 5.736], [7.528, 3.15, 13.957], [8.828, 3.955, 5.785], [6.67, 3.954, 9.135], [2.35, 8.626, 5.854], [1.227, 9.735, 6.19], [0.034, 5.233, 12.394], [9.256, 4.245, 10.211], [7.623, 1.512, 6.295], [4.477, 8.322, 10.201], [9.323, 7.994, 6.508], [3.1, 4.603, 9.347], [2.025, 3.406, 5.474], [4.542, 7.228, 9.019], [2.175, 1.933, 7.525], [3.832, 1.39, 11.012], [8.963, 0.718, 10.804], [0.458, 1.532, 9.506], [3.015, 2.347, 12.009], [5.944, 7.46, 8.201], [6.15, 8.318, 6.821], [1.023, 10.09, 15.479], [0.118, 4.985, 10.793], [10.231, 7.94, 9.567], [2.953, 0.814, 9.697], [8.635, 5.38, 7.936], [1.447, 2.0, 6.067], [6.812, 9.829, 10.759], [5.406, 1.916, 10.841], [6.81, 9.614, 12.41], [7.622, 1.529, 14.03], [10.446, 1.311, 11.011], [1.71, 0.561, 5.346], [4.064, 3.315, 9.531], [4.104, 0.022, 11.803], [3.375, 7.465, 6.305], [9.518, 6.581, 5.726], [6.865, 2.031, 16.778], [7.717, 8.217, 6.401], [4.106, 5.832, 9.73], [3.365, 7.484, 7.93], [2.111, 4.739, 6.45], [1.275, 9.11, 11.678], [8.258, 4.146, 8.912], [6.875, 0.624, 7.461], [3.033, 4.495, 7.746], [9.944, 7.774, 8.015], [6.764, 0.625, 12.996], [1.031, 0.268, 11.809], [5.924, 9.937, 6.913], [8.842, 2.826, 8.16], [8.927, 8.686, 10.136], [4.935, 7.755, 5.849], [0.576, 4.932, 6.948], [10.242, 9.147, 5.82], [1.043, 8.75, 10.091], [8.165, 10.098, 9.935], [5.593, 2.734, 9.465], [5.98, 1.523, 8.453], [10.239, 6.54, 10.352], [4.209, 8.936, 11.67], [0.094, 2.58, 11.956], [5.484, 8.643, 12.645], [1.67, 0.915, 8.677], [10.326, 1.927, 6.19], [8.086, 10.448, 8.306], [1.623, 4.645, 10.108], [2.706, 8.491, 12.144], [6.665, 6.172, 18.049], [8.1, 8.855, 13.005], [1.407, 4.615, 23.649], [1.531, 9.991, 17.369], [8.412, 6.06, 22.119], [8.351, 0.941, 20.056], [6.638, 9.331, 17.944], [10.359, 7.728, 19.547], [2.853, 3.772, 18.267], [0.012, 8.604, 17.626], [6.655, 2.225, 21.643], [9.993, 2.092, 19.403], [1.4, 2.172, 23.586], [10.077, 7.012, 14.38], [3.156, 3.468, 23.225], [1.432, 6.234, 19.908], [6.657, 3.474, 23.229], [10.425, 0.585, 18.105], [4.91, 9.866, 23.646], [3.257, 2.244, 19.461], [10.154, 7.467, 21.628], [3.193, 7.619, 19.486], [4.9, 0.907, 19.996], [1.392, 1.649, 20.024], [8.669, 9.921, 17.719], [4.8, 10.154, 18.253], [6.66, 10.194, 21.832], [8.413, 9.872, 23.643], [6.666, 2.165, 19.569], [3.16, 4.938, 21.834], [8.31, 6.243, 20.002], [6.718, 7.642, 19.476], [10.157, 10.194, 21.822], [3.02, 0.828, 18.035], [3.155, 2.217, 21.638], [10.394, 3.739, 18.301], [4.91, 0.809, 22.123], [10.16, 8.721, 23.212], [1.408, 0.806, 22.111], [10.149, 2.221, 21.632], [8.111, 1.46, 17.644], [4.912, 6.27, 19.976], [10.006, 6.263, 18.176], [8.408, 2.179, 23.595], [4.91, 6.057, 22.122], [8.572, 8.709, 19.38], [3.162, 8.72, 23.216], [6.67, 7.473, 21.637], [3.164, 7.466, 21.633], [3.162, 10.19, 21.825], [4.904, 4.618, 23.654], [1.025, 5.742, 16.158], [3.41, 8.88, 17.438], [1.41, 7.424, 23.581], [8.704, 5.368, 16.087], [1.388, 5.142, 18.016], [8.385, 4.993, 18.24], [8.42, 7.429, 23.594], [6.659, 4.945, 21.84], [5.226, 5.393, 15.437], [8.408, 0.813, 22.117], [1.409, 6.052, 22.115], [7.085, 4.871, 14.896], [4.903, 2.175, 23.599], [8.16, 3.489, 19.528], [4.915, 7.425, 23.592], [8.409, 4.623, 23.65], [10.159, 4.939, 21.829], [4.879, 8.758, 19.7], [6.665, 8.722, 23.222], [10.156, 3.469, 23.221], [1.411, 9.866, 23.636], [9.14, 0.975, 14.134], [7.709, 5.955, 13.434], [6.75, 1.244, 15.407], [4.26, 7.288, 16.023], [3.396, 4.488, 14.933], [4.831, 5.054, 18.329], [5.117, 3.487, 19.536], [9.812, 9.622, 14.322], [1.536, 2.086, 13.2], [0.143, 5.012, 14.454], [5.634, 1.535, 17.722], [8.742, 9.011, 15.952], [6.926, 3.65, 16.906], [9.119, 7.066, 12.633], [3.199, 6.28, 17.976], [1.537, 3.589, 14.425], [9.821, 7.171, 16.281], [1.589, 8.857, 19.516]]}, "structure_after_r2SCAN": {"cell_angstrom": [10.5, 10.5, 29.0], "elements": "Si O Si O O O O O O Si O O O O Si Si O Si O Si O O O O Si O Si Si O O Si O O Si Si Si O O O Si O Si O O O Si Si Si Si O O O O O O O O O O O Si Si O O Si O O Si O O O O O O O Hf Hf O O Hf O O O Hf O O Hf O Hf O O Hf O Hf O O Hf Hf O O Hf O O Hf O O O O Hf Hf Hf O O O O O Hf O Hf O O O O O O O O Hf Hf O O O Hf Hf Hf O O O O O O Hf Hf O O O O Ag Ag Sc O Sc Sc Sc O O O Sc O O Sc O", "tags": "000101000011010100011110011110011111011001010010000110010001110111100011112121111121212121212111112212112121222211122122222112111221221212221222111111111111111111", "positions_angstrom": [[9.522, 5.212, 6.569], [1.116, 10.161, 7.779], [8.882, 2.516, 6.562], [0.105, 8.32, 12.641], [2.77, 6.05, 5.736], [7.632, 2.612, 14.013], [8.828, 3.955, 5.785], [6.67, 3.954, 9.135], [2.35, 8.626, 5.854], [1.227, 9.735, 6.19], [0.146, 5.086, 12.336], [9.273, 4.184, 10.205], [7.623, 1.512, 6.295], [4.389, 8.347, 10.157], [9.323, 7.994, 6.508], [3.136, 4.591, 9.337], [2.025, 3.406, 5.474], [4.542, 7.228, 9.019], [2.175, 1.933, 7.525], [3.843, 1.314, 10.98], [8.867, 0.703, 10.794], [0.465, 1.469, 9.565], [2.991, 2.299, 11.916], [5.944, 7.46, 8.201], [6.15, 8.318, 6.821], [0.938, 9.327, 15.681], [0.155, 4.927, 10.735], [10.246, 7.88, 9.567], [2.983, 0.768, 9.653], [8.635, 5.38, 7.936], [1.447, 2.0, 6.067], [6.803, 9.603, 10.69], [5.413, 1.859, 10.834], [6.808, 9.259, 12.325], [7.659, 1.0, 14.097], [10.378, 1.185, 11.04], [1.71, 0.561, 5.346], [4.093, 3.306, 9.522], [4.055, -0.039, 11.826], [3.375, 7.465, 6.305], [9.518, 6.581, 5.726], [6.741, 1.372, 16.82], [7.717, 8.217, 6.401], [4.135, 5.824, 9.726], [3.365, 7.484, 7.93], [2.111, 4.739, 6.45], [1.22, 8.929, 11.707], [8.258, 4.146, 8.912], [6.875, 0.624, 7.461], [3.033, 4.495, 7.746], [9.944, 7.774, 8.015], [6.822, 0.241, 12.952], [0.944, 0.08, 11.79], [5.924, 9.937, 6.913], [8.842, 2.826, 8.16], [9.02, 8.718, 10.128], [4.935, 7.755, 5.849], [0.576, 4.932, 6.948], [10.242, 9.147, 5.82], [1.104, 8.579, 10.105], [8.143, 10.043, 9.918], [5.608, 2.72, 9.476], [5.98, 1.523, 8.453], [10.187, 6.461, 10.325], [4.14, 8.871, 11.661], [0.038, 2.383, 12.066], [5.403, 8.44, 12.572], [1.67, 0.915, 8.677], [10.326, 1.927, 6.19], [8.086, 10.448, 8.306], [1.648, 4.61, 10.06], [2.676, 8.407, 12.19], [6.484, 5.448, 18.123], [8.008, 8.369, 12.897], [1.234, 3.82, 23.702], [1.386, 9.244, 17.564], [8.239, 5.265, 22.172], [8.181, 0.172, 20.077], [6.49, 8.582, 18.04], [10.174, 6.953, 19.627], [2.651, 3.026, 18.318], [-0.211, 7.921, 17.782], [6.482, 1.43, 21.696], [9.82, 1.395, 19.454], [1.227, 1.377, 23.64], [10.026, 6.666, 14.445], [2.982, 2.673, 23.279], [1.266, 5.455, 19.94], [6.484, 2.68, 23.283], [10.271, -0.123, 18.212], [4.737, 9.071, 23.699], [3.084, 1.513, 19.518], [9.981, 6.672, 21.681], [3.044, 6.847, 19.537], [4.754, 0.152, 20.046], [1.219, 0.944, 20.069], [8.511, 9.234, 17.875], [4.664, 9.408, 18.341], [6.487, 9.4, 21.886], [8.24, 9.077, 23.697], [6.51, 1.425, 19.62], [2.987, 4.144, 21.887], [8.156, 5.468, 20.052], [6.559, 6.906, 19.546], [9.983, 9.399, 21.875], [2.892, 0.086, 18.12], [2.982, 1.422, 21.691], [10.203, 3.033, 18.318], [4.737, 0.014, 22.177], [9.987, 7.926, 23.265], [1.234, 0.011, 22.164], [9.976, 1.426, 21.685], [7.99, 0.79, 17.682], [4.723, 5.496, 20.044], [9.838, 5.548, 18.217], [8.235, 1.384, 23.648], [4.737, 5.262, 22.175], [8.392, 7.953, 19.511], [2.988, 7.925, 23.269], [6.497, 6.678, 21.69], [2.99, 6.671, 21.686], [2.989, 9.396, 21.878], [4.731, 3.823, 23.707], [0.834, 5.172, 16.199], [3.259, 8.115, 17.579], [1.236, 6.629, 23.634], [8.561, 4.803, 16.118], [1.215, 4.431, 18.02], [8.226, 4.265, 18.289], [8.246, 6.634, 23.647], [6.486, 4.15, 21.893], [5.23, 4.923, 15.196], [8.235, 0.018, 22.17], [1.236, 5.257, 22.168], [7.08, 4.328, 14.83], [4.73, 1.38, 23.652], [7.995, 2.757, 19.596], [4.742, 6.63, 23.645], [8.236, 3.828, 23.704], [9.986, 4.144, 21.883], [4.723, 7.996, 19.785], [6.492, 7.927, 23.275], [9.982, 2.674, 23.275], [1.238, 9.071, 23.69], [9.14, 0.393, 14.262], [7.915, 5.361, 13.428], [6.677, 0.698, 15.39], [4.215, 6.645, 16.107], [3.371, 4.099, 14.812], [4.672, 4.296, 18.425], [4.937, 2.718, 19.599], [9.818, 9.042, 14.503], [1.588, 1.831, 13.127], [0.063, 4.63, 14.388], [5.524, 0.784, 17.741], [8.594, 8.426, 16.057], [6.764, 2.994, 16.983], [9.135, 6.703, 12.641], [3.055, 5.515, 18.01], [1.491, 3.249, 14.415], [9.646, 6.571, 16.362], [1.431, 8.084, 19.598]]}, "run_times": ["melt and quench of 2 cells with the learned potential PET-MAD, 64 runs (162 atoms): 1,986 to 4,595 s each on 4 vCPUs (AMD EPYC, Intel Xeon).", "r²SCAN relaxation, 125 runs (162 atoms): 136 to 668 s each on 16 vCPUs (AMD EPYC, Intel Xeon).", "HSE06 single point, 4 runs (162 atoms): 524 to 683 s each on 16 vCPUs (AMD EPYC)."]}